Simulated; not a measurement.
{"material": "monolayer GeS on TaSe₂", "family": "contacts to monolayer semiconductors", "design": {"channel": "GeS", "contact": "TaSe2", "face": null}, "system": "monolayer GeS on TaSe₂", "channel": "GeS", "contact": "TaSe₂", "contact_structure": "2H", "contact_face": "(0001)", "method": "One unstrained sheet on a slab of the contact, relaxed in r²SCAN+rVV10 by our DFT code, with 0.1 eV of Gaussian smearing, from a structure that the learned potential PET-MAD had chosen and relaxed. The free sheet's HSE06 band edges, with spin–orbit shifts from r²SCAN in VASP, are placed by the electrostatic potential at the sheet's innermost atoms. The values are the cells' weighted mean.", "check_against_measurements": {"summary": "Against published spectra of 18 monolayers on clean conductors (such as those of Bruix et al.), hole barriers were 0.20 eV off (root mean square, and 0.64 at worst), and the change from one channel to another 0.13 eV off, while three monolayer transistors' electron barriers (Xing et al. and Liu et al.) were 0.16 to 0.63 eV under the calculated ones. The change from one contact to another is much less sure: in those spectra it was 0.23 eV off, no better than predicting no change (0.20), and in devices, mostly of thicker flakes that were calculated as one sheet, it was 0.34 eV off against 0.42, a gain that rests on one laboratory's series, with only 5 of 14 large calculated changes measured at half their size or more. One more measured contact gave no result, as its relaxation didn't settle. A later comparison, with one spectrum each of MoSSe, WSSe, PtTe₂, phosphorene, arsenene and PbI₂ (such as that of Sakano et al.), was worse: their hole barriers were 0.38 eV off (0.73 for phosphorene), and a change of channel 0.41 eV, against 0.73 for predicting none. Beyond those, only the dichalcogenides of Mo and W, PtSe₂, InSe and GaSe were compared. The other properties, the metallic compounds and most of the other contacts weren't.", "properties": {"electron barrier": {"bar": "missed, with an error of 0.23 eV in a change of contact in spectra, against 0.20 for predicting no change, though it met the bar in devices and, over all the spectra, for a change of channel", "least_change_taken_as_resolved": "0.45 eV"}, "hole barrier": {"bar": "missed, with an error of 0.23 eV in a change of contact in spectra, against 0.20 for predicting no change, though it met the bar in devices and, over all the spectra, for a change of channel", "least_change_taken_as_resolved": "0.45 eV"}}, "failed": {"a barrier's change between two contacts, against spectra": "an error in a change of 0.23 eV, against a bar of 0.40 and 0.20 for predicting no change, though it beat that against devices"}}, "limits": "This is an ideal, clean and static contact to an undoped sheet, unlike a metal that is evaporated straight onto one. The free sheet's edges are moved rigidly, which leaves out the contact's screening of the gap and the mixing of their states. Barriers read from transistors can be far lower. Only pure Fe, Co and Ni have spin, and no charge density wave is looked for, though a contact's free top layer can relax into one. The sheet can shift one thin slab's work function by up to about 0.3 eV.", "definitions": "The electron barrier is the sheet's conduction edge less the Fermi level, and the hole barrier the Fermi level less its valence edge. The spacing is between the two facing planes of atoms. The work of separation parts the two without letting either relax.", "free_sheet": {"structure": "puckered", "lattice_A": [3.532, 4.607], "ionisation_energy_eV": 5.555, "electron_affinity_eV": 3.155}, "values": {"electron_barrier_eV": 2.128, "hole_barrier_eV": 0.272, "work_function_of_slab_underside_eV": 5.589, "vacuum_level_change_on_adding_sheet_eV": -0.271, "rigid_work_of_separation_J_per_m2": 0.313, "spacing_between_outer_planes_A": 3.216}, "cells": [{"contact_thickness": "2 layers", "contact_strains": [0.0368, -0.0319], "area_A2": 113.91, "weight": 1, "values": {"electron_barrier_eV": 2.128, "hole_barrier_eV": 0.272, "work_function_of_slab_underside_eV": 5.589, "vacuum_level_change_on_adding_sheet_eV": -0.271, "rigid_work_of_separation_J_per_m2": 0.313, "spacing_between_outer_planes_A": 3.216}, "largest_force_eV_per_A": 0.024, "structure_from_learned_potential": {"cell_A": [[3.532, 4.607, 0.0], [-14.13, 13.82, 0.0], [0.0, 0.0, 29.787]], "symbols": ["Ge", "Ge", "S", "S", "Ge", "Ge", "S", "S", "Ge", "Ge", "S", "S", "Ge", "Ge", "S", "S", "Ge", "Ge", "S", "S", "Ge", "Ge", "S", "S", "Ge", "Ge", "S", "S", "Se", "Se", "Se", "Se", "Se", "Se", "Se", "Se", "Se", "Se", "Se", "Ta", "Ta", "Ta", "Ta", "Ta", "Ta", "Ta", "Ta", "Ta", "Ta", "Ta", "Se", "Se", "Se", "Se", "Se", "Se", "Se", "Se", "Se", "Se", "Se", "Se", "Se", "Se", "Se", "Se", "Se", "Se", "Se", "Se", "Se", "Se", "Ta", "Ta", "Ta", "Ta", "Ta", "Ta", "Ta", "Ta", "Ta", "Ta", "Ta", "Se", "Se", "Se", "Se", "Se", "Se", "Se", "Se", "Se", "Se", "Se"], "positions_A": [[-12.101, 20.35, 20.109], [-10.363, 22.686, 22.728], [-12.119, 21.068, 22.422], [-10.355, 23.365, 20.416], [-8.615, 15.726, 20.148], [-6.834, 18.035, 22.78], [-8.606, 16.434, 22.465], [-6.841, 18.704, 20.475], [-8.585, 20.328, 20.12], [-6.83, 22.663, 22.787], [-8.6, 21.072, 22.432], [-6.82, 23.331, 20.483], [-5.054, 11.184, 20.181], [-3.283, 13.494, 22.782], [-5.054, 11.886, 22.511], [-3.276, 14.148, 20.462], [-5.059, 15.734, 20.102], [-3.312, 18.08, 22.769], [-5.058, 16.449, 22.428], [-3.296, 18.736, 20.451], [-1.544, 6.528, 20.083], [0.232, 8.838, 22.758], [-1.533, 7.24, 22.413], [0.232, 9.512, 20.458], [-1.516, 11.152, 20.166], [0.253, 13.463, 22.776], [-1.522, 11.868, 22.479], [0.23, 14.165, 20.472], [0.705, 6.746, 16.891], [0.394, 3.392, 16.892], [0.072, 0.047, 16.884], [-2.169, 8.848, 16.886], [-2.494, 5.495, 16.889], [-5.07, 10.925, 16.876], [-5.392, 7.592, 16.875], [-7.954, 13.033, 16.885], [-8.282, 9.679, 16.886], [-10.845, 15.119, 16.887], [-11.159, 11.774, 16.883], [-1.302, 7.046, 15.228], [-1.612, 3.683, 15.238], [1.593, 4.944, 15.235], [-4.174, 9.128, 15.224], [-4.51, 5.791, 15.227], [-7.088, 11.233, 15.227], [-7.4, 7.875, 15.228], [-9.958, 13.319, 15.228], [-6.759, 14.58, 15.225], [-12.863, 15.42, 15.229], [-9.646, 16.67, 15.232], [0.714, 6.747, 13.582], [0.392, 3.4, 13.577], [0.071, 0.047, 13.577], [-2.17, 8.845, 13.568], [-2.494, 5.488, 13.58], [-5.07, 10.934, 13.575], [-5.389, 7.588, 13.569], [-7.958, 13.032, 13.567], [-8.279, 9.68, 13.574], [-10.848, 15.124, 13.579], [-11.171, 11.777, 13.573], [-0.535, 5.165, 10.316], [-0.856, 1.815, 10.316], [-11.775, 16.891, 10.316], [-3.425, 7.259, 10.316], [-3.747, 3.909, 10.316], [-6.316, 9.353, 10.316], [-3.104, 10.609, 10.316], [-9.206, 11.447, 10.316], [-5.994, 12.703, 10.316], [-12.096, 13.541, 10.316], [-8.885, 14.797, 10.316], [-1.392, 6.98, 8.665], [-1.713, 3.63, 8.665], [1.499, 4.886, 8.665], [-4.282, 9.074, 8.665], [-4.603, 5.724, 8.665], [-7.172, 11.168, 8.665], [-7.493, 7.817, 8.665], [-10.062, 13.262, 8.665], [-6.851, 14.518, 8.665], [-12.952, 15.356, 8.665], [-9.741, 16.612, 8.665], [-0.535, 5.165, 7.0], [-0.856, 1.815, 7.0], [-11.775, 16.891, 7.0], [-3.425, 7.259, 7.0], [-3.747, 3.909, 7.0], [-6.316, 9.353, 7.0], [-3.104, 10.609, 7.0], [-9.206, 11.447, 7.0], [-5.994, 12.703, 7.0], [-12.096, 13.541, 7.0], [-8.885, 14.797, 7.0]]}, "structure_after_dft": {"cell_A": [[3.532, 4.607, 0.0], [-14.13, 13.82, 0.0], [0.0, 0.0, 29.787]], "symbols": ["Ge", "Ge", "S", "S", "Ge", "Ge", "S", "S", "Ge", "Ge", "S", "S", "Ge", "Ge", "S", "S", "Ge", "Ge", "S", "S", "Ge", "Ge", "S", "S", "Ge", "Ge", "S", "S", "Se", "Se", "Se", "Se", "Se", "Se", "Se", "Se", "Se", "Se", "Se", "Ta", "Ta", "Ta", "Ta", "Ta", "Ta", "Ta", "Ta", "Ta", "Ta", "Ta", "Se", "Se", "Se", "Se", "Se", "Se", "Se", "Se", "Se", "Se", "Se", "Se", "Se", "Se", "Se", "Se", "Se", "Se", "Se", "Se", "Se", "Se", "Ta", "Ta", "Ta", "Ta", "Ta", "Ta", "Ta", "Ta", "Ta", "Ta", "Ta", "Se", "Se", "Se", "Se", "Se", "Se", "Se", "Se", "Se", "Se", "Se"], "positions_A": [[-12.089, 20.352, 20.069], [-10.354, 22.678, 22.645], [-12.114, 21.063, 22.377], [-10.348, 23.369, 20.328], [-8.645, 15.727, 20.086], [-6.843, 18.013, 22.673], [-8.611, 16.399, 22.409], [-6.857, 18.688, 20.367], [-8.604, 20.324, 20.071], [-6.828, 22.629, 22.726], [-8.602, 21.051, 22.38], [-6.822, 23.326, 20.426], [-5.052, 11.22, 20.114], [-3.274, 13.502, 22.653], [-5.052, 11.892, 22.436], [-3.269, 14.169, 20.327], [-5.072, 15.743, 20.01], [-3.318, 18.082, 22.653], [-5.056, 16.442, 22.336], [-3.308, 18.744, 20.329], [-1.533, 6.541, 20.034], [0.238, 8.839, 22.669], [-1.534, 7.241, 22.353], [0.248, 9.507, 20.365], [-1.501, 11.141, 20.082], [0.248, 13.469, 22.658], [-1.524, 11.868, 22.386], [0.227, 14.177, 20.349], [0.703, 6.768, 16.858], [0.404, 3.404, 16.869], [0.084, 0.049, 16.867], [-2.155, 8.858, 16.844], [-2.491, 5.506, 16.851], [-5.05, 10.926, 16.829], [-5.388, 7.608, 16.827], [-7.946, 13.039, 16.868], [-8.263, 9.693, 16.836], [-10.824, 15.144, 16.858], [-11.125, 11.788, 16.846], [-1.305, 7.043, 15.178], [-1.596, 3.697, 15.204], [1.602, 4.972, 15.212], [-4.153, 9.123, 15.17], [-4.493, 5.813, 15.18], [-7.046, 11.27, 15.188], [-7.409, 7.883, 15.173], [-9.95, 13.36, 15.19], [-6.759, 14.559, 15.189], [-12.852, 15.414, 15.206], [-9.603, 16.679, 15.197], [0.731, 6.759, 13.545], [0.413, 3.409, 13.556], [0.081, 0.056, 13.551], [-2.149, 8.855, 13.52], [-2.481, 5.491, 13.529], [-5.058, 10.937, 13.518], [-5.382, 7.596, 13.515], [-7.95, 13.04, 13.519], [-8.264, 9.703, 13.541], [-10.836, 15.149, 13.543], [-11.142, 11.791, 13.54], [-0.535, 5.165, 10.435], [-0.856, 1.815, 10.435], [-11.775, 16.891, 10.435], [-3.425, 7.259, 10.435], [-3.747, 3.909, 10.435], [-6.316, 9.353, 10.435], [-3.104, 10.609, 10.435], [-9.206, 11.447, 10.435], [-5.994, 12.703, 10.435], [-12.096, 13.541, 10.435], [-8.885, 14.797, 10.435], [-1.392, 6.98, 8.781], [-1.713, 3.63, 8.781], [1.499, 4.886, 8.781], [-4.282, 9.074, 8.781], [-4.603, 5.724, 8.781], [-7.172, 11.168, 8.781], [-7.493, 7.817, 8.781], [-10.062, 13.262, 8.781], [-6.851, 14.518, 8.781], [-12.952, 15.356, 8.781], [-9.741, 16.612, 8.781], [-0.535, 5.165, 7.117], [-0.856, 1.815, 7.117], [-11.775, 16.891, 7.117], [-3.425, 7.259, 7.117], [-3.747, 3.909, 7.117], [-6.316, 9.353, 7.117], [-3.104, 10.609, 7.117], [-9.206, 11.447, 7.117], [-5.994, 12.703, 7.117], [-12.096, 13.541, 7.117], [-8.885, 14.797, 7.117]]}}], "notes_on_the_results": {"notes": ["in the slab's own method the sheet's valence edge lies at −0.05 eV from the Fermi level, so with 0.1 eV of smearing holes enter that band and hold the Fermi level there; the hole barrier uses HSE06's edge with its spin–orbit shift, which lies at −0.22 eV from that one"]}, "run_times": ["starting structure from the learned potential PET-MAD (94 atoms): 45 s on 16 vCPUs (AMD EPYC).", "r²SCAN+rVV10 relaxation in our DFT code (94 atoms): 1,543 s on 16 vCPUs (AMD EPYC).", "r²SCAN+rVV10 single point in our DFT code (94 atoms): 292 s on 60 vCPUs (Intel Xeon).", "r²SCAN+rVV10 single points on the whole and its two parts in our DFT code (94 atoms): 391 s on 16 vCPUs (AMD EPYC)."]}